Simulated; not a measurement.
{"formula": "NbRuAs", "space_group": "P-62m", "property": "relaxed structure and formation energy", "method": {"name": "r²SCAN", "program": "dft", "known_error": "On compounds other than oxides and halides in our tests, it missed measured formation enthalpies by 0.06 eV per atom and volumes by 1.6% on average. Its competing phases and elements may have used any of our builds. Put on one zero, their energies agreed within 0.13 meV per atom in nine of ten, but about one magnetic run in fifty ended in another state."}, "notes": ["A learned potential took the relaxation's first steps, and DFT finished it. No distortion of lower symmetry was looked for, except any that an order of spins or orbitals brings, so the crystal may be unstable against one.", "The hull is built from a list of measured and predicted phases of these elements, in the same method. Most of those were relaxed by a learned potential and then loosely by DFT, which in a few left the potential's cell as it was.", "In our tests the cohesive energies of 22 transition metals missed by 0.4 eV per atom on average, and a compound carries its elements' errors in proportion.", "The states at the Fermi level are averaged over about 0.1 eV.", "A label such as As1 counts that element's sites, in the structure's order.", "The formation energy is relative to bcc Nb, hcp Ru and black As (not its usual form)."], "caution": "Some of these results are doubtful; see the notes after them.", "values": {"formation_energy_eV_per_atom": -0.487, "energy_above_hull_meV_per_atom": 115, "cohesive_energy_eV_per_atom": 5.69, "band_gap_eV": 0.0, "states_at_fermi_level_per_eV_per_atom": 0.75, "unenhanced_sommerfeld_coefficient_mJ_per_K2_per_mol_of_atoms": 1.76, "density_g_per_cm3": 9.68, "volume_Å3_per_atom": 15.37, "magnetic_order": "ferromagnetic", "kind_of_order_is_decided_in_this_method": true, "net_moment_μB_per_formula_unit": 0.46, "dimensions_of_bonding": 3, "is_polar": false, "nearest_neighbours_Å": {"Ru–As": 2.44, "Nb–As": 2.65}, "neighbours": {"Nb": "5 As (1 at 2.65 and 4 at 2.74 Å), 6 Ru (2 at 2.89 and 4 at 3.02 Å) and 4 Nb at 3.35 Å", "Ru": "4 As (2 at 2.44 and 2 at 2.53 Å), 2 Ru at 2.81 Å and 6 Nb (2 at 2.89 and 4 at 3.02 Å) [RuAs₄ tetrahedron, angles 99 to 115°]", "As1": "6 Ru at 2.53 Å and 3 Nb at 2.65 Å [AsRu₆Nb₃ tricapped trigonal prism]", "As2": "3 Ru at 2.44 Å and 6 Nb at 2.74 Å [AsRu₃Nb₆ tricapped trigonal prism]"}, "lowest_mixture_of_other_formulas": [{"formula": "NbAs", "space_group": "I4_1md", "share_of_atoms": 0.667, "formation_energy_eV_per_atom": -0.792, "structure_is_from": "the Materials Project"}, {"formula": "Ru", "share_of_atoms": 0.333}], "energy_above_that_mixture_meV_per_atom": 41}, "structure": {"cell": {"a": 6.415, "c": 3.882}, "sites": [["Nb", "3f", 0.4132, 0, 0], ["Ru", "3g", 0.7472, 0, 0.5], ["As", "1a", 0, 0, 0], ["As", "2d", "1/3", "2/3", 0.5]], "relaxed_in": "r²SCAN", "before_relaxation": {"source": "a calculated one from the Open Quantum Materials Database", "space_group": "P-62m", "cell": {"a": 6.418, "c": 3.949}, "sites": [["Nb", "3f", 0.415, 0, 0], ["Ru", "3g", 0.7499, 0, 0.5], ["As", "1a", 0, 0, 0], ["As", "2d", "1/3", "2/3", 0.5]]}}, "notes_on_the_results": {"notes": ["Through its 5 As, Nb shares edges with 6 Nb and 6 Ru, and corners with 10 Nb (Nb–As–Nb 120 to 139°) and 6 Ru. Through its 4 As, Ru shares edges with 6 Nb and 2 Ru, and corners with 6 Nb and 10 Ru (Ru–As–Ru 100 to 143°).", "The crystal lies 115 meV per atom above another structure of this formula, one built by analogy with a form of NbRuSb, in space group F-43m. That structure has a formation energy of −0.602 eV per atom and 17.4 Å³ per atom, and is listed with 3 atoms in its primitive cell. On its own mesh of k-points, that structure's gap is 0.8 eV in r²SCAN (a full calculation, which looks between those k-points, may find it up to 1 eV narrower, or closed).", "DFT often gives a metal weak moments that the real one lacks, so this one's may not be real."]}, "run_times": {"relaxation_and_ground_state": ["The learned potential PET-MAD, first guess at the structure, which DFT may not use (9 atoms): 9 s on 4 vCPUs (Intel Xeon).", "r²SCAN single point, 8 runs: from 16 s (9 atoms, 324 k-points, light settings) to 1.7 min (18 atoms, 180 k-points, spin-polarised, light settings) on 4 vCPUs (Intel Xeon), summing to 6.1 min.", "r²SCAN single point, 3 runs (18 atoms, spin-polarised, light settings): from 18 s (162 k-points) to 79 s (180 k-points) on 16 vCPUs (Intel Xeon), summing to 2.8 min.", "r²SCAN relaxation, 2 runs (9 atoms): 14 s (832 k-points, 5 steps) and 22 s (360 k-points, spin-polarised, 8 steps) on 16 vCPUs (Intel Xeon).", "r²SCAN single point with band energies (9 atoms, 832 k-points, bands at 144 k-points, spin-polarised): 26 s on 16 vCPUs (Intel Xeon).", "Together these used 86 vCPU-minutes."]}}